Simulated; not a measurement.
{"series": "XPS shifts: perfect cells of amorphous In–Zn oxide (In:Zn = 1:3)", "what_changes": "the cell, or the atom", "about": "These values are gathered from the members' own records, and the series may have further members that aren't given here. A pair of members is compared in the methods that have both. The methods disagree on it if two put it in opposite orders, each by more than any stated margin, and it's otherwise too close to tell if one is within that margin. Signs are counted likewise. A percentage is null where the mean size is within the margin. Agreement between methods doesn't show that they're right.", "quantities": [{"quantity": "the binding energy of O 1s less In 3d's, less the same in crystalline In₂O₃, in eV", "methods_and_checks": ["Plane-wave PAW DFT in VASP 6.6.1, with the potentials In_d, Ga_d_GW, Zn, O and H, at 450 eV, in a periodic amorphous cell of about 72 metal atoms, made self-consistent at the one k-point (¼, ¼, ¼). Each run begins with a rough one in PBEsol, which in a charged cell gives a BRMIX warning, as it starts from neutral atoms. Every run is a single point at a structure that r²SCAN relaxed in our DFT code, in a cell that a learned potential had quenched. r²SCAN and LAK are meta-GGAs, and HSE06 is a screened hybrid. A shift is a core electron's binding energy, as XPS sees it, less its element's mean in the perfect cell. An initial-state shift has no hole, and is that of the depth of r²SCAN's 1s level, for the metals too. A shift with the hole comes from the cost in total energy of taking an electron from one atom's O 1s, In 3d, Ga 2p or Zn 2p shell and out of the cell, while the valence electrons relax, without spin, and the atoms and the other core electrons are held. That cost less the 1s level's depth is set against its mean over eight O, or two atoms of that metal, drawn at random from the perfect cell, and the difference is added to the initial-state shift. So a cell's drawn atoms of one element have the same mean shift in every method, and the methods' agreement on the metals is partly by construction. The crystals were relaxed in r²SCAN in VASP, and then run likewise. In, Ga and Zn count as bonded to O within 2.65, 2.35 and 2.5 Å, and to H within 2.45, 2.2 and 2.25, and H to O within 1.3. An initial-state shift can have the wrong sign beside a defect: in our first 450 or so defects, r²SCAN's hole added 0.4 to 1.0 eV at a hydroxyl, and took 0.3 to 1.0 eV from a metal with trapped electrons, 0.2 ± 0.1 from a hydride's metal and 0.1 ± 0.2 from an O beside a vacancy. Beside a charged defect that was alone, with no free carriers, the shifts would be roughly 0.2 eV higher for each positive charge and lower for each negative one, which can be 100% of them, and that isn't added. The few drawn atoms leave the zero of the shifts with a hole unsure by about 0.04 eV, or 8% of a shift of 0.5 eV. In five defects' cells, a cutoff of 600 eV or four k-points moved r²SCAN's shifts by at most 0.01 eV, or 2% of their mean size. Between gases, such shifts were within about 5% of those of PySCF with all electrons, though each metal had only two or three gases. No larger cell was tried, and no second code has repeated a film. Against hydroxyls' measured O 1s shifts in eight crystalline hydroxides and oxyhydroxides, r²SCAN's were 14% (0.16 eV) off on average, mostly too small, which passes our bar of 25%. LAK's and HSE06's were 12% off. In amorphous InGaZnO₄, ZnGa₂O₄ and ZnAl₂O₄, seven separations of O 1s from a metal's line, less the same in that metal's own oxide, were 92% (0.23 eV) off in r²SCAN, which misses that bar, though the sources themselves scatter by 0.1 to 0.3 eV. The shifts of metal–metal bonds in GaSe and InSe had the right sign and were 33% too small, but are too few for a test. No shift at a vacancy or a hydride was checked."], "members": [{"member": "cell 1", "r²SCAN": 0.01, "LAK": -0.04, "HSE06": -0.04}, {"member": "cell 2", "r²SCAN": 0.03, "LAK": -0.02, "HSE06": -0.01}, {"member": "cell 3", "r²SCAN": 0.03, "LAK": 0.0, "HSE06": -0.03}, {"member": "cell 4", "r²SCAN": 0.03, "LAK": 0.01, "HSE06": 0.01}, {"member": "cell 5", "r²SCAN": 0.06, "LAK": 0.04, "HSE06": -0.01}, {"member": "cell 6", "r²SCAN": -0.1, "LAK": -0.12, "HSE06": -0.14}, {"member": "cell 7", "r²SCAN": 0.01, "LAK": -0.03, "HSE06": -0.04}], "agreement": {"margin": 0.05, "all methods": {"on_each_member's_sign": {"agree": 1, "disagree": 0, "too_close_to_tell": 6}, "on_each_pair's_order": {"agree": 6, "disagree": 0, "too_close_to_tell": 15}}, "LAK against r²SCAN": {"on_each_member's_sign": {"agree": 1, "disagree": 0, "too_close_to_tell": 6}, "on_each_pair's_order": {"agree": 6, "disagree": 0, "too_close_to_tell": 15}, "mean_difference": -0.0329, "mean_absolute_difference_as_percent_of_the_mean_size": null, "mean_absolute_difference_in_changes_between_members_as_percent_of_their_mean_size": 31.5}, "HSE06 against r²SCAN": {"on_each_member's_sign": {"agree": 1, "disagree": 0, "too_close_to_tell": 6}, "on_each_pair's_order": {"agree": 6, "disagree": 0, "too_close_to_tell": 15}, "mean_difference": -0.0471, "mean_absolute_difference_as_percent_of_the_mean_size": null, "mean_absolute_difference_in_changes_between_members_as_percent_of_their_mean_size": 37.0}}}, {"quantity": "the binding energy of O 1s less Zn 2p's, less the same in crystalline ZnO, in eV", "methods_and_checks": ["Plane-wave PAW DFT in VASP 6.6.1, with the potentials In_d, Ga_d_GW, Zn, O and H, at 450 eV, in a periodic amorphous cell of about 72 metal atoms, made self-consistent at the one k-point (¼, ¼, ¼). Each run begins with a rough one in PBEsol, which in a charged cell gives a BRMIX warning, as it starts from neutral atoms. Every run is a single point at a structure that r²SCAN relaxed in our DFT code, in a cell that a learned potential had quenched. r²SCAN and LAK are meta-GGAs, and HSE06 is a screened hybrid. A shift is a core electron's binding energy, as XPS sees it, less its element's mean in the perfect cell. An initial-state shift has no hole, and is that of the depth of r²SCAN's 1s level, for the metals too. A shift with the hole comes from the cost in total energy of taking an electron from one atom's O 1s, In 3d, Ga 2p or Zn 2p shell and out of the cell, while the valence electrons relax, without spin, and the atoms and the other core electrons are held. That cost less the 1s level's depth is set against its mean over eight O, or two atoms of that metal, drawn at random from the perfect cell, and the difference is added to the initial-state shift. So a cell's drawn atoms of one element have the same mean shift in every method, and the methods' agreement on the metals is partly by construction. The crystals were relaxed in r²SCAN in VASP, and then run likewise. In, Ga and Zn count as bonded to O within 2.65, 2.35 and 2.5 Å, and to H within 2.45, 2.2 and 2.25, and H to O within 1.3. An initial-state shift can have the wrong sign beside a defect: in our first 450 or so defects, r²SCAN's hole added 0.4 to 1.0 eV at a hydroxyl, and took 0.3 to 1.0 eV from a metal with trapped electrons, 0.2 ± 0.1 from a hydride's metal and 0.1 ± 0.2 from an O beside a vacancy. Beside a charged defect that was alone, with no free carriers, the shifts would be roughly 0.2 eV higher for each positive charge and lower for each negative one, which can be 100% of them, and that isn't added. The few drawn atoms leave the zero of the shifts with a hole unsure by about 0.04 eV, or 8% of a shift of 0.5 eV. In five defects' cells, a cutoff of 600 eV or four k-points moved r²SCAN's shifts by at most 0.01 eV, or 2% of their mean size. Between gases, such shifts were within about 5% of those of PySCF with all electrons, though each metal had only two or three gases. No larger cell was tried, and no second code has repeated a film. Against hydroxyls' measured O 1s shifts in eight crystalline hydroxides and oxyhydroxides, r²SCAN's were 14% (0.16 eV) off on average, mostly too small, which passes our bar of 25%. LAK's and HSE06's were 12% off. In amorphous InGaZnO₄, ZnGa₂O₄ and ZnAl₂O₄, seven separations of O 1s from a metal's line, less the same in that metal's own oxide, were 92% (0.23 eV) off in r²SCAN, which misses that bar, though the sources themselves scatter by 0.1 to 0.3 eV. The shifts of metal–metal bonds in GaSe and InSe had the right sign and were 33% too small, but are too few for a test. No shift at a vacancy or a hydride was checked."], "members": [{"member": "cell 1", "r²SCAN": -0.57, "LAK": -0.6, "HSE06": -0.55}, {"member": "cell 2", "r²SCAN": -0.44, "LAK": -0.44, "HSE06": -0.42}, {"member": "cell 3", "r²SCAN": -0.46, "LAK": -0.49, "HSE06": -0.44}, {"member": "cell 4", "r²SCAN": -0.53, "LAK": -0.53, "HSE06": -0.49}, {"member": "cell 5", "r²SCAN": -0.44, "LAK": -0.45, "HSE06": -0.41}, {"member": "cell 6", "r²SCAN": -0.47, "LAK": -0.46, "HSE06": -0.43}, {"member": "cell 7", "r²SCAN": -0.46, "LAK": -0.5, "HSE06": -0.43}], "agreement": {"margin": 0.05, "all methods": {"on_each_member's_sign": {"agree": 7, "disagree": 0}, "on_each_pair's_order": {"agree": 8, "disagree": 0, "too_close_to_tell": 13}}, "LAK against r²SCAN": {"on_each_member's_sign": {"agree": 7, "disagree": 0}, "on_each_pair's_order": {"agree": 8, "disagree": 0, "too_close_to_tell": 13}, "mean_difference": -0.0143, "mean_absolute_difference_as_percent_of_the_mean_size": 3.6, "mean_absolute_difference_in_changes_between_members_as_percent_of_their_mean_size": 41.4}, "HSE06 against r²SCAN": {"on_each_member's_sign": {"agree": 7, "disagree": 0}, "on_each_pair's_order": {"agree": 9, "disagree": 0, "too_close_to_tell": 12}, "mean_difference": 0.0286, "mean_absolute_difference_as_percent_of_the_mean_size": 5.9, "mean_absolute_difference_in_changes_between_members_as_percent_of_their_mean_size": 19.0}}}, {"quantity": "the In 3d shift of an atom drawn at random, with the hole, in eV", "methods_and_checks": ["Plane-wave PAW DFT in VASP 6.6.1, with the potentials In_d, Ga_d_GW, Zn, O and H, at 450 eV, in a periodic amorphous cell of about 72 metal atoms, made self-consistent at the one k-point (¼, ¼, ¼). Each run begins with a rough one in PBEsol, which in a charged cell gives a BRMIX warning, as it starts from neutral atoms. Every run is a single point at a structure that r²SCAN relaxed in our DFT code, in a cell that a learned potential had quenched. r²SCAN and LAK are meta-GGAs, and HSE06 is a screened hybrid. A shift is a core electron's binding energy, as XPS sees it, less its element's mean in the perfect cell. An initial-state shift has no hole, and is that of the depth of r²SCAN's 1s level, for the metals too. A shift with the hole comes from the cost in total energy of taking an electron from one atom's O 1s, In 3d, Ga 2p or Zn 2p shell and out of the cell, while the valence electrons relax, without spin, and the atoms and the other core electrons are held. That cost less the 1s level's depth is set against its mean over eight O, or two atoms of that metal, drawn at random from the perfect cell, and the difference is added to the initial-state shift. So a cell's drawn atoms of one element have the same mean shift in every method, and the methods' agreement on the metals is partly by construction. The crystals were relaxed in r²SCAN in VASP, and then run likewise. In, Ga and Zn count as bonded to O within 2.65, 2.35 and 2.5 Å, and to H within 2.45, 2.2 and 2.25, and H to O within 1.3. An initial-state shift can have the wrong sign beside a defect: in our first 450 or so defects, r²SCAN's hole added 0.4 to 1.0 eV at a hydroxyl, and took 0.3 to 1.0 eV from a metal with trapped electrons, 0.2 ± 0.1 from a hydride's metal and 0.1 ± 0.2 from an O beside a vacancy. Beside a charged defect that was alone, with no free carriers, the shifts would be roughly 0.2 eV higher for each positive charge and lower for each negative one, which can be 100% of them, and that isn't added. The few drawn atoms leave the zero of the shifts with a hole unsure by about 0.04 eV, or 8% of a shift of 0.5 eV. In five defects' cells, a cutoff of 600 eV or four k-points moved r²SCAN's shifts by at most 0.01 eV, or 2% of their mean size. Between gases, such shifts were within about 5% of those of PySCF with all electrons, though each metal had only two or three gases. No larger cell was tried, and no second code has repeated a film. Against hydroxyls' measured O 1s shifts in eight crystalline hydroxides and oxyhydroxides, r²SCAN's were 14% (0.16 eV) off on average, mostly too small, which passes our bar of 25%. LAK's and HSE06's were 12% off. In amorphous InGaZnO₄, ZnGa₂O₄ and ZnAl₂O₄, seven separations of O 1s from a metal's line, less the same in that metal's own oxide, were 92% (0.23 eV) off in r²SCAN, which misses that bar, though the sources themselves scatter by 0.1 to 0.3 eV. The shifts of metal–metal bonds in GaSe and InSe had the right sign and were 33% too small, but are too few for a test. No shift at a vacancy or a hydride was checked."], "members": [{"member": "cell 1, In 13 (6 O)", "r²SCAN": 0.26, "LAK": 0.27, "HSE06": 0.24}, {"member": "cell 1, In 9 (5 O)", "r²SCAN": 0.13, "LAK": 0.12, "HSE06": 0.14}, {"member": "cell 2, In 0 (6 O)", "r²SCAN": -0.17, "LAK": -0.18, "HSE06": -0.19}, {"member": "cell 2, In 3 (6 O)", "r²SCAN": 0.13, "LAK": 0.14, "HSE06": 0.15}, {"member": "cell 3, In 5 (5 O)", "r²SCAN": 0.01, "LAK": -0.01, "HSE06": 0.02}, {"member": "cell 3, In 9 (6 O)", "r²SCAN": 0.06, "LAK": 0.08, "HSE06": 0.05}, {"member": "cell 4, In 5 (6 O)", "r²SCAN": -0.04, "LAK": -0.02, "HSE06": -0.04}, {"member": "cell 4, In 7 (5 O)", "r²SCAN": -0.27, "LAK": -0.29, "HSE06": -0.27}, {"member": "cell 5, In 12 (6 O)", "r²SCAN": -0.01, "LAK": 0.0, "HSE06": -0.02}, {"member": "cell 5, In 7 (5 O)", "r²SCAN": 0.0, "LAK": -0.01, "HSE06": 0.01}, {"member": "cell 6, In 10 (5 O)", "r²SCAN": -0.03, "LAK": -0.04, "HSE06": -0.03}, {"member": "cell 6, In 8 (6 O)", "r²SCAN": -0.28, "LAK": -0.28, "HSE06": -0.28}, {"member": "cell 7, In 17 (6 O)", "r²SCAN": 0.1, "LAK": 0.1, "HSE06": 0.09}, {"member": "cell 7, In 2 (6 O)", "r²SCAN": 0.42, "LAK": 0.43, "HSE06": 0.44}], "agreement": {"margin": 0.05, "all methods": {"on_each_member's_sign": {"agree": 8, "disagree": 0, "too_close_to_tell": 6}, "on_each_pair's_order": {"agree": 73, "disagree": 0, "too_close_to_tell": 18}}, "LAK against r²SCAN": {"on_each_member's_sign": {"agree": 9, "disagree": 0, "too_close_to_tell": 5}, "on_each_pair's_order": {"agree": 74, "disagree": 0, "too_close_to_tell": 17}, "mean_difference": 0.0, "mean_absolute_difference_as_percent_of_the_mean_size": 8.4, "mean_absolute_difference_in_changes_between_members_as_percent_of_their_mean_size": 7.3}, "HSE06 against r²SCAN": {"on_each_member's_sign": {"agree": 8, "disagree": 0, "too_close_to_tell": 6}, "on_each_pair's_order": {"agree": 74, "disagree": 0, "too_close_to_tell": 17}, "mean_difference": 0.0, "mean_absolute_difference_as_percent_of_the_mean_size": 7.3, "mean_absolute_difference_in_changes_between_members_as_percent_of_their_mean_size": 7.0}}}, {"quantity": "the O 1s shift of an atom drawn at random, with the hole, in eV", "methods_and_checks": ["Plane-wave PAW DFT in VASP 6.6.1, with the potentials In_d, Ga_d_GW, Zn, O and H, at 450 eV, in a periodic amorphous cell of about 72 metal atoms, made self-consistent at the one k-point (¼, ¼, ¼). Each run begins with a rough one in PBEsol, which in a charged cell gives a BRMIX warning, as it starts from neutral atoms. Every run is a single point at a structure that r²SCAN relaxed in our DFT code, in a cell that a learned potential had quenched. r²SCAN and LAK are meta-GGAs, and HSE06 is a screened hybrid. A shift is a core electron's binding energy, as XPS sees it, less its element's mean in the perfect cell. An initial-state shift has no hole, and is that of the depth of r²SCAN's 1s level, for the metals too. A shift with the hole comes from the cost in total energy of taking an electron from one atom's O 1s, In 3d, Ga 2p or Zn 2p shell and out of the cell, while the valence electrons relax, without spin, and the atoms and the other core electrons are held. That cost less the 1s level's depth is set against its mean over eight O, or two atoms of that metal, drawn at random from the perfect cell, and the difference is added to the initial-state shift. So a cell's drawn atoms of one element have the same mean shift in every method, and the methods' agreement on the metals is partly by construction. The crystals were relaxed in r²SCAN in VASP, and then run likewise. In, Ga and Zn count as bonded to O within 2.65, 2.35 and 2.5 Å, and to H within 2.45, 2.2 and 2.25, and H to O within 1.3. An initial-state shift can have the wrong sign beside a defect: in our first 450 or so defects, r²SCAN's hole added 0.4 to 1.0 eV at a hydroxyl, and took 0.3 to 1.0 eV from a metal with trapped electrons, 0.2 ± 0.1 from a hydride's metal and 0.1 ± 0.2 from an O beside a vacancy. Beside a charged defect that was alone, with no free carriers, the shifts would be roughly 0.2 eV higher for each positive charge and lower for each negative one, which can be 100% of them, and that isn't added. The few drawn atoms leave the zero of the shifts with a hole unsure by about 0.04 eV, or 8% of a shift of 0.5 eV. In five defects' cells, a cutoff of 600 eV or four k-points moved r²SCAN's shifts by at most 0.01 eV, or 2% of their mean size. Between gases, such shifts were within about 5% of those of PySCF with all electrons, though each metal had only two or three gases. No larger cell was tried, and no second code has repeated a film. Against hydroxyls' measured O 1s shifts in eight crystalline hydroxides and oxyhydroxides, r²SCAN's were 14% (0.16 eV) off on average, mostly too small, which passes our bar of 25%. LAK's and HSE06's were 12% off. In amorphous InGaZnO₄, ZnGa₂O₄ and ZnAl₂O₄, seven separations of O 1s from a metal's line, less the same in that metal's own oxide, were 92% (0.23 eV) off in r²SCAN, which misses that bar, though the sources themselves scatter by 0.1 to 0.3 eV. The shifts of metal–metal bonds in GaSe and InSe had the right sign and were 33% too small, but are too few for a test. No shift at a vacancy or a hydride was checked."], "members": [{"member": "cell 1, O 101 (Zn4)", "r²SCAN": -0.08, "LAK": -0.1, "HSE06": -0.09}, {"member": "cell 1, O 113 (InZn3)", "r²SCAN": 0.07, "LAK": 0.07, "HSE06": 0.06}, {"member": "cell 1, O 138 (InZn3)", "r²SCAN": 0.48, "LAK": 0.5, "HSE06": 0.5}, {"member": "cell 1, O 141 (InZn3)", "r²SCAN": -0.32, "LAK": -0.32, "HSE06": -0.34}, {"member": "cell 1, O 142 (InZn3)", "r²SCAN": -0.29, "LAK": -0.3, "HSE06": -0.3}, {"member": "cell 1, O 80 (InZn3)", "r²SCAN": 0.07, "LAK": 0.06, "HSE06": 0.07}, {"member": "cell 1, O 84 (In4)", "r²SCAN": -0.23, "LAK": -0.2, "HSE06": -0.2}, {"member": "cell 1, O 94 (In2Zn)", "r²SCAN": -0.66, "LAK": -0.66, "HSE06": -0.66}, {"member": "cell 2, O 105 (Zn4)", "r²SCAN": 0.38, "LAK": 0.39, "HSE06": 0.37}, {"member": "cell 2, O 121 (InZn4)", "r²SCAN": -0.22, "LAK": -0.23, "HSE06": -0.23}, {"member": "cell 2, O 146 (In2Zn2)", "r²SCAN": -0.38, "LAK": -0.4, "HSE06": -0.37}, {"member": "cell 2, O 77 (In3Zn)", "r²SCAN": -0.32, "LAK": -0.31, "HSE06": -0.31}, {"member": "cell 2, O 87 (Zn4)", "r²SCAN": 0.53, "LAK": 0.54, "HSE06": 0.52}, {"member": "cell 2, O 90 (In3Zn)", "r²SCAN": -0.07, "LAK": -0.03, "HSE06": -0.06}, {"member": "cell 2, O 94 (InZn4)", "r²SCAN": 0.06, "LAK": 0.06, "HSE06": 0.08}, {"member": "cell 2, O 97 (Zn4)", "r²SCAN": 0.14, "LAK": 0.11, "HSE06": 0.11}, {"member": "cell 3, O 105 (In2Zn2)", "r²SCAN": -0.04, "LAK": -0.03, "HSE06": -0.01}, {"member": "cell 3, O 107 (InZn3)", "r²SCAN": 0.07, "LAK": 0.06, "HSE06": 0.05}, {"member": "cell 3, O 113 (In2Zn2)", "r²SCAN": -0.15, "LAK": -0.14, "HSE06": -0.15}, {"member": "cell 3, O 126 (Zn3)", "r²SCAN": -0.39, "LAK": -0.38, "HSE06": -0.43}, {"member": "cell 3, O 135 (InZn3)", "r²SCAN": -0.2, "LAK": -0.21, "HSE06": -0.22}, {"member": "cell 3, O 140 (Zn4)", "r²SCAN": 0.39, "LAK": 0.39, "HSE06": 0.39}, {"member": "cell 3, O 148 (Zn5)", "r²SCAN": 0.0, "LAK": -0.02, "HSE06": 0.01}, {"member": "cell 3, O 78 (In2Zn2)", "r²SCAN": 0.22, "LAK": 0.24, "HSE06": 0.26}, {"member": "cell 4, O 118 (InZn3)", "r²SCAN": 0.26, "LAK": 0.28, "HSE06": 0.26}, {"member": "cell 4, O 120 (In2Zn2)", "r²SCAN": 0.39, "LAK": 0.41, "HSE06": 0.41}, {"member": "cell 4, O 129 (Zn4)", "r²SCAN": -0.01, "LAK": -0.06, "HSE06": -0.07}, {"member": "cell 4, O 141 (In3Zn)", "r²SCAN": 0.57, "LAK": 0.62, "HSE06": 0.62}, {"member": "cell 4, O 73 (InZn3)", "r²SCAN": -0.02, "LAK": -0.03, "HSE06": -0.02}, {"member": "cell 4, O 75 (InZn3)", "r²SCAN": 0.17, "LAK": 0.16, "HSE06": 0.17}, {"member": "cell 4, O 85 (In2Zn2)", "r²SCAN": 0.2, "LAK": 0.19, "HSE06": 0.2}, {"member": "cell 4, O 93 (InZn3)", "r²SCAN": -0.1, "LAK": -0.12, "HSE06": -0.12}, {"member": "cell 5, O 103 (Zn3)", "r²SCAN": -0.24, "LAK": -0.24, "HSE06": -0.26}, {"member": "cell 5, O 107 (InZn3)", "r²SCAN": -0.18, "LAK": -0.21, "HSE06": -0.2}, {"member": "cell 5, O 125 (In2Zn2)", "r²SCAN": -0.11, "LAK": -0.1, "HSE06": -0.09}, {"member": "cell 5, O 128 (Zn4)", "r²SCAN": -0.24, "LAK": -0.24, "HSE06": -0.26}, {"member": "cell 5, O 136 (InZn3)", "r²SCAN": 0.36, "LAK": 0.37, "HSE06": 0.37}, {"member": "cell 5, O 85 (InZn3)", "r²SCAN": -0.23, "LAK": -0.23, "HSE06": -0.24}, {"member": "cell 5, O 88 (InZn3)", "r²SCAN": 0.51, "LAK": 0.51, "HSE06": 0.52}, {"member": "cell 5, O 95 (InZn3)", "r²SCAN": 0.12, "LAK": 0.13, "HSE06": 0.15}, {"member": "cell 6, O 107 (In2Zn2)", "r²SCAN": -0.02, "LAK": -0.01, "HSE06": -0.01}, {"member": "cell 6, O 118 (InZn3)", "r²SCAN": -0.01, "LAK": -0.03, "HSE06": 0.0}, {"member": "cell 6, O 119 (In2Zn2)", "r²SCAN": 0.59, "LAK": 0.61, "HSE06": 0.6}, {"member": "cell 6, O 122 (Zn4)", "r²SCAN": 0.39, "LAK": 0.35, "HSE06": 0.38}, {"member": "cell 6, O 143 (In2Zn2)", "r²SCAN": -0.14, "LAK": -0.13, "HSE06": -0.15}, {"member": "cell 6, O 147 (InZn2)", "r²SCAN": -0.24, "LAK": -0.22, "HSE06": -0.27}, {"member": "cell 6, O 78 (In2Zn2)", "r²SCAN": 0.31, "LAK": 0.33, "HSE06": 0.33}, {"member": "cell 6, O 96 (InZn3)", "r²SCAN": 0.07, "LAK": 0.06, "HSE06": 0.07}, {"member": "cell 7, O 100 (In2Zn2)", "r²SCAN": 0.18, "LAK": 0.17, "HSE06": 0.18}, {"member": "cell 7, O 113 (Zn4)", "r²SCAN": 0.04, "LAK": 0.02, "HSE06": -0.01}, {"member": "cell 7, O 133 (InZn3)", "r²SCAN": 0.46, "LAK": 0.46, "HSE06": 0.45}, {"member": "cell 7, O 149 (InZn3)", "r²SCAN": 0.25, "LAK": 0.23, "HSE06": 0.24}, {"member": "cell 7, O 75 (In2Zn2)", "r²SCAN": -0.11, "LAK": -0.09, "HSE06": -0.09}, {"member": "cell 7, O 82 (InZn3)", "r²SCAN": 0.51, "LAK": 0.51, "HSE06": 0.51}, {"member": "cell 7, O 88 (In3Zn)", "r²SCAN": 0.2, "LAK": 0.21, "HSE06": 0.23}, {"member": "cell 7, O 92 (InZn3)", "r²SCAN": 0.47, "LAK": 0.48, "HSE06": 0.48}], "agreement": {"margin": 0.05, "all methods": {"on_each_member's_sign": {"agree": 47, "disagree": 0, "too_close_to_tell": 9}, "on_each_pair's_order": {"agree": 1364, "disagree": 0, "too_close_to_tell": 176}}, "LAK against r²SCAN": {"on_each_member's_sign": {"agree": 48, "disagree": 0, "too_close_to_tell": 8}, "on_each_pair's_order": {"agree": 1378, "disagree": 0, "too_close_to_tell": 162}, "mean_difference": 0.000357, "mean_absolute_difference_as_percent_of_the_mean_size": 5.9, "mean_absolute_difference_in_changes_between_members_as_percent_of_their_mean_size": 6.2}, "HSE06 against r²SCAN": {"on_each_member's_sign": {"agree": 48, "disagree": 0, "too_close_to_tell": 8}, "on_each_pair's_order": {"agree": 1372, "disagree": 0, "too_close_to_tell": 168}, "mean_difference": -0.000536, "mean_absolute_difference_as_percent_of_the_mean_size": 6.6, "mean_absolute_difference_in_changes_between_members_as_percent_of_their_mean_size": 7.0}}}, {"quantity": "the Zn 2p shift of an atom drawn at random, with the hole, in eV", "methods_and_checks": ["Plane-wave PAW DFT in VASP 6.6.1, with the potentials In_d, Ga_d_GW, Zn, O and H, at 450 eV, in a periodic amorphous cell of about 72 metal atoms, made self-consistent at the one k-point (¼, ¼, ¼). Each run begins with a rough one in PBEsol, which in a charged cell gives a BRMIX warning, as it starts from neutral atoms. Every run is a single point at a structure that r²SCAN relaxed in our DFT code, in a cell that a learned potential had quenched. r²SCAN and LAK are meta-GGAs, and HSE06 is a screened hybrid. A shift is a core electron's binding energy, as XPS sees it, less its element's mean in the perfect cell. An initial-state shift has no hole, and is that of the depth of r²SCAN's 1s level, for the metals too. A shift with the hole comes from the cost in total energy of taking an electron from one atom's O 1s, In 3d, Ga 2p or Zn 2p shell and out of the cell, while the valence electrons relax, without spin, and the atoms and the other core electrons are held. That cost less the 1s level's depth is set against its mean over eight O, or two atoms of that metal, drawn at random from the perfect cell, and the difference is added to the initial-state shift. So a cell's drawn atoms of one element have the same mean shift in every method, and the methods' agreement on the metals is partly by construction. The crystals were relaxed in r²SCAN in VASP, and then run likewise. In, Ga and Zn count as bonded to O within 2.65, 2.35 and 2.5 Å, and to H within 2.45, 2.2 and 2.25, and H to O within 1.3. An initial-state shift can have the wrong sign beside a defect: in our first 450 or so defects, r²SCAN's hole added 0.4 to 1.0 eV at a hydroxyl, and took 0.3 to 1.0 eV from a metal with trapped electrons, 0.2 ± 0.1 from a hydride's metal and 0.1 ± 0.2 from an O beside a vacancy. Beside a charged defect that was alone, with no free carriers, the shifts would be roughly 0.2 eV higher for each positive charge and lower for each negative one, which can be 100% of them, and that isn't added. The few drawn atoms leave the zero of the shifts with a hole unsure by about 0.04 eV, or 8% of a shift of 0.5 eV. In five defects' cells, a cutoff of 600 eV or four k-points moved r²SCAN's shifts by at most 0.01 eV, or 2% of their mean size. Between gases, such shifts were within about 5% of those of PySCF with all electrons, though each metal had only two or three gases. No larger cell was tried, and no second code has repeated a film. Against hydroxyls' measured O 1s shifts in eight crystalline hydroxides and oxyhydroxides, r²SCAN's were 14% (0.16 eV) off on average, mostly too small, which passes our bar of 25%. LAK's and HSE06's were 12% off. In amorphous InGaZnO₄, ZnGa₂O₄ and ZnAl₂O₄, seven separations of O 1s from a metal's line, less the same in that metal's own oxide, were 92% (0.23 eV) off in r²SCAN, which misses that bar, though the sources themselves scatter by 0.1 to 0.3 eV. The shifts of metal–metal bonds in GaSe and InSe had the right sign and were 33% too small, but are too few for a test. No shift at a vacancy or a hydride was checked."], "members": [{"member": "cell 1, Zn 35 (4 O)", "r²SCAN": 0.17, "LAK": 0.15, "HSE06": 0.18}, {"member": "cell 1, Zn 54 (5 O)", "r²SCAN": -0.13, "LAK": -0.12, "HSE06": -0.15}, {"member": "cell 2, Zn 32 (4 O)", "r²SCAN": 0.12, "LAK": 0.13, "HSE06": 0.13}, {"member": "cell 2, Zn 44 (4 O)", "r²SCAN": 0.05, "LAK": 0.05, "HSE06": 0.05}, {"member": "cell 3, Zn 26 (4 O)", "r²SCAN": -0.4, "LAK": -0.45, "HSE06": -0.42}, {"member": "cell 3, Zn 36 (5 O)", "r²SCAN": 0.2, "LAK": 0.25, "HSE06": 0.22}, {"member": "cell 4, Zn 20 (4 O)", "r²SCAN": -0.28, "LAK": -0.27, "HSE06": -0.29}, {"member": "cell 4, Zn 63 (4 O)", "r²SCAN": -0.14, "LAK": -0.15, "HSE06": -0.13}, {"member": "cell 5, Zn 63 (4 O)", "r²SCAN": -0.04, "LAK": -0.06, "HSE06": -0.03}, {"member": "cell 5, Zn 68 (5 O)", "r²SCAN": 0.01, "LAK": 0.04, "HSE06": 0.0}, {"member": "cell 6, Zn 57 (4 O)", "r²SCAN": -0.21, "LAK": -0.22, "HSE06": -0.19}, {"member": "cell 6, Zn 62 (4 O)", "r²SCAN": -0.29, "LAK": -0.28, "HSE06": -0.31}, {"member": "cell 7, Zn 35 (4 O)", "r²SCAN": 0.62, "LAK": 0.62, "HSE06": 0.64}, {"member": "cell 7, Zn 42 (5 O)", "r²SCAN": -0.03, "LAK": -0.02, "HSE06": -0.04}], "agreement": {"margin": 0.05, "all methods": {"on_each_member's_sign": {"agree": 10, "disagree": 0, "too_close_to_tell": 4}, "on_each_pair's_order": {"agree": 81, "disagree": 0, "too_close_to_tell": 10}}, "LAK against r²SCAN": {"on_each_member's_sign": {"agree": 10, "disagree": 0, "too_close_to_tell": 4}, "on_each_pair's_order": {"agree": 82, "disagree": 0, "too_close_to_tell": 9}, "mean_difference": 0.00143, "mean_absolute_difference_as_percent_of_the_mean_size": 8.9, "mean_absolute_difference_in_changes_between_members_as_percent_of_their_mean_size": 9.1}, "HSE06 against r²SCAN": {"on_each_member's_sign": {"agree": 10, "disagree": 0, "too_close_to_tell": 4}, "on_each_pair's_order": {"agree": 82, "disagree": 0, "too_close_to_tell": 9}, "mean_difference": 0.000714, "mean_absolute_difference_as_percent_of_the_mean_size": 7.1, "mean_absolute_difference_in_changes_between_members_as_percent_of_their_mean_size": 6.2}}}]}